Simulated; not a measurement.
{"formula": "SnTe3O8", "space_group": "Ia-3", "property": "point defect", "of": {"defect": "Sb on Sn's site"}, "method": {"name": "HSE06 supercell at one k-point, with the atoms held where r²SCAN left them after a search in PBEsol, and corrected for its size", "program": "VASP 6.6.1, with our DFT code for the band gap and the permittivities, and pydefect 0.10.1 for the correction"}, "notes": ["Charges from +1 to −1 were calculated, in a supercell of 48 atoms whose images lie 9.7 Å apart. There, at one mean-value k-point, away from Γ, VASP relaxed ten defect structures with PBEsol, and then, with r²SCAN, the best at each charge that the defect held. A relaxation stops, often at its first step in the second functional, once it is predicted to gain under 4 meV more in the first or 8 meV in the second, and that gain is counted. One that runs out of steps may have up to 50 meV left. The size correction (after Kumagai and Oba) uses a static permittivity of 64.", "Only the nearest neighbours are listed, so longer bonds may be left out.", "The remaining notes are on the crystal's structure and ground state.", "The gap in r²SCAN is typically 20 to 30% too narrow, by our tests."], "caution": "Some of these results are doubtful; see the notes after them.", "values": {"host_band_gap_eV": 4.65, "stable_charges": [1, -1], "transition_levels": [{"charges": "+1/-1", "above_valence_band_eV": 3.49, "below_conduction_band_eV": 1.16}]}, "structure": {"cell": {"a": 11.256}, "sites": [["Sn", "8a", 0, 0, 0], ["Te", "24d", 0.2024, 0, 0.25], ["O", "16c", 0.1662, 0.1662, 0.1662], ["O", "48e", 0.0674, 0.1391, 0.5966]], "relaxed_in": "r²SCAN", "starting_structure": "a measured one from the Crystallography Open Database"}, "ground_state": {"method": "r²SCAN", "program": "our DFT code", "energy_above_hull_meV_per_atom": 0, "magnetic_order": "none"}, "notes_on_the_results": {"notes": ["VASP then ran HSE06 on three of the defect's structures and on the perfect cell, with the atoms held. Those are the states that were stable in r²SCAN or might become so, and the hybrid hasn't tested any other charge. The valence-band top is the perfect cell's highest level, moved by r²SCAN's step from its k-point to the true top, and the gap of 4.7 eV is HSE06's by our DFT code. These values leave out spin–orbit coupling, which narrows the ground state's gap by 0.05 eV.", "As the Fermi level rises through the gap, the defect's charge goes from +1 to −1. (+1/−1) lies 3.49 eV above the valence-band top and 1.16 eV below the conduction-band bottom. It takes more than one electron at once (negative U), and there the charge 0 lies 0.35 eV higher.", "Counting from the valence-band top, the study from r²SCAN's energies, in the same gap, has (+1/−1) at 3.39 eV.", "At a charge of +1, it has 6 O at 1.99 Å, where Sn had 6 O at 2.05 Å. At a charge of −1, it has 6 O at 2.21 Å, where Sn had 6 O at 2.05 Å.", "HSE06 often makes so wide a gap too narrow, by a few tenths of an eV or, in the widest, by over 2 eV, so levels may lie further from one edge or both than is given, and one just inside the true gap may be missed."], "on_the_method": {"known_error": "Twenty donors' levels were 0.13 eV from measured ones on average, but the eight deeper than 0.1 eV were 0.3 off and the worst 1.2."}}, "run_times": {"this_property": ["Our DFT code, r²SCAN single point (48 atoms, 3×3×3 k-mesh): 22 s on 4 vCPUs (Intel Xeon).", "Our DFT code, HSE06 single point (48 atoms, 2×2×2 k-mesh): 2.0 min on 16 vCPUs (Intel Xeon).", "Our DFT code, r²SCAN single point with band energies (48 atoms, 3×3×3 k-mesh, bands at 4 k-points): 21 s on 16 vCPUs (AMD EPYC).", "Our DFT code, r²SCAN DFPT Γ-point phonons, permittivity and Born charges with their ground state (48 atoms, 3×3×3 k-mesh, further k-points of its own for the field's response): 3.2 min on 16 vCPUs (AMD EPYC).", "pydefect, finite-size charge corrections, 11 runs: 2 to 4 s each on 4 vCPUs (AMD EPYC), summing to 33 s.", "Its runs, timed or not, include those on the perfect crystal, and the semilocal search for the defect's structures."]}}